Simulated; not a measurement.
{"step": "Al(MeCp)Cl* → Al(MeCp)* + Cl*", "abbreviations": {"MeCp": "methylcyclopentadienyl, C6H7"}, "face": "Al₃Sc(111)", "about": "Part of a network of reactions for the thermal atomic layer deposition of Al3Sc on itself. The slab was cut from the crystal at rev-vdW-DF2's lattice (a = 4.094 Å), and is 7.3 Å thick, with its lowest 50% of atoms held and Al and Sc outermost. In rev-vdW-DF2 it had the lowest surface energy of 9 endings of 5 low-index faces that aren't polar, each in its smallest cell, at chemical potentials midway between those of the film's equilibria with its two neighbouring solids. In rev-vdW-DF2's tests of this slab with Cl, CO and an adatom, a finer k-mesh than the energies' moved an energy of adsorption by up to 0.03 eV (2.3%), a wider cell (where the site was the same) by 0.04 eV (2.8%), and more held layers by 0.11 eV (7.6%), where the percentages are of those energies' mean size.", "method": "Plane-wave PAW DFT in our DFT code. rev-vdW-DF2 made the structures and vibrations, from starts that learned potentials proposed, and r²SCAN+rVV10, optB88-vdW and RPBE are single points on those structures. optB88-vdW is close kin to rev-vdW-DF2, so their agreement shows little, and RPBE has no dispersion, so it binds large fragments too weakly. A star marks what is adsorbed. Each fragment is alone in its cell on a clean face, where a film that grows is crowded and rough. Energies are electronic, with no zero-point energy unless they say so. The slab is Al48Sc16, with its lowest 32 atoms held, in a cell of 1.16 nm² by 25 Å, with a dipole correction. Its k-mesh is 2×2 shifted for structures and 3×3 shifted for energies, which are extrapolated from a Gaussian smearing of 0.2 eV. Each energy had a search for lower electronic states. rev-vdW-DF2's also tested for a magnet, and the other methods have spin only where it found one. Wavenumbers are with the slab held still, so by the reduced mass the stretch of a bond to one of its atoms is too low, by up to about half where that atom is much the lighter. Reactants and products are each at their lowest found, and apart, from runs that aren't among those timed here. Atoms count as bonded within 1.22 times the sum of their covalent radii plus 0.1 Å, and hollows of different stacking aren't told apart.", "search": "The learned potential PET-MAD began 18 scans and 40 guesses with the bonds half made, and refined the lowest, which it also tried at 24 other places. Another learned potential climbed from 32 copies of the lowest tops. DFT tried 4 of the lowest paths, and a lower one may exist. Moves between sites and conformers are taken to be faster than the step. One calculator jumped between all these structures, which is the likely cause of any warning on its trajectory's energy.", "known_errors": ["Against 15 barriers of small molecules on Ru, Rh, Ir and NiAl, derived from measurements (three are those of functionals that match molecular beams, one of them RPBE), the mean absolute error was 0.41 eV (46% of the mean size) in rev-vdW-DF2, 0.50 (55%) in r²SCAN+rVV10, 0.35 (39%) in optB88-vdW and 0.16 (18%) in RPBE. On average rev-vdW-DF2 put the 7 from the gas 0.56 eV (77%) too low, the 5 splittings on the surface 0.29 eV (31%) too low and the 3 recombinations 0.28 eV (22%) too high. In rev-vdW-DF2, 29 differences between them of over 0.2 eV (0.87 on average) were 58% off, and 86% had the right sign. So rev-vdW-DF2 missed our pass mark (0.2 eV and 25%, with differences under 50% off and 85% right in sign). RPBE met it. Trends between faces are barely tested. No measured case had a halogen, a precursor or a large ligand, or was on Mo or a silicide.", "In all 26 whole reactions that were checked against tabulated enthalpies (of metal halides, carbonyls and RuO₄), all four methods put the way from the gaseous precursor to the film too far uphill, by a mean 1.6 to 1.9 eV a molecule (47% to 57% of the mean size). Their spread doesn't show this error, and how it's shared among the steps is unknown.", "A random 162 steps were searched again on PET-MAD alone, about three times as hard and from another seed. In rev-vdW-DF2 its top was over 0.1 eV lower (about 14% of a typical barrier) in 24, and that much higher in 11. Only 10 of the lower ones were converged saddles that lead to the products, and those were at most 0.5 eV lower.", "As a test of the program alone, VASP made r²SCAN+rVV10 single points on the same structures for 1099 steps of smaller fragments without spin. Its barriers differed from our DFT code's by a mean 0.004 eV (0.6% of their mean size), and by at most 0.03."], "outcome": "The top is a saddle that was converged on DFT's forces, with a negative curvature along its mode. DFT relaxations from its two sides gave the structures before and after it. Those could stop at 0.05 eV/Å, so either may be a shelf and no true minimum.", "top_above_the_reactants_eV": {"rev-vdW-DF2": 0.06, "r²SCAN+rVV10": 0.04, "optB88-vdW": 0.1, "RPBE": -0.06, "range": "0.16 eV, of values near zero (0.06 eV without RPBE)"}, "reaction_energy_eV": {"rev-vdW-DF2": -0.15, "r²SCAN+rVV10": -0.27, "optB88-vdW": -0.08, "RPBE": -0.4, "range": "0.32 eV, 142% of their mean size (0.19 eV without RPBE)", "signs": "agree"}, "rates": {"about": "By transition-state theory, at kT/h over the highest in free energy of the top and the two sides, with no tunnelling, diffusion or count of equivalent paths. Where two fragments meet, a constant is per site, and is to be multiplied by both coverages. The adsorbate's atoms vibrate harmonically on a rigid slab, with imaginary modes and those under 50 cm⁻¹ raised to that, which understates the entropy of what is loosely bound.", "°C": [200, 300, 400], "forward": {"rev-vdW-DF2_zero_point_change_to_the_top_eV": 0.02, "rev-vdW-DF2_prefactor_over_the_top_at_300_°C_per_s": "5.6e+12", "log10_rate_constant_per_s": {"rev-vdW-DF2": [11.9, 12.1, 12.2], "r²SCAN+rVV10": [12.1, 12.2, 12.3], "optB88-vdW": [11.5, 11.7, 11.9], "RPBE": [13.0, 13.1, 13.1], "range": [1.5, 1.4, 1.2], "range_without_RPBE": [0.6, 0.5, 0.4]}}, "backward": {"rev-vdW-DF2_zero_point_change_to_the_top_eV": -0.01, "rev-vdW-DF2_prefactor_over_the_top_at_300_°C_per_s": "2.1e+12", "log10_rate_constant_per_s": {"rev-vdW-DF2": [10.1, 10.5, 10.8], "r²SCAN+rVV10": [9.1, 9.7, 10.1], "optB88-vdW": [10.5, 10.8, 11.0], "RPBE": [8.6, 9.3, 9.8], "range": [1.9, 1.5, 1.2], "range_without_RPBE": [1.4, 1.1, 0.9]}}}, "in_rev-vdW-DF2": {"apart": {"Al(MeCp)Cl*": "Al to 2 Al and 1 Sc; C to 1 Sc; Cl to 1 Sc", "Al(MeCp)*": "Al to 3 Al", "Cl*": "Cl to 1 Al and 1 Sc"}, "along_the_path": {"before": {"eV_against_the_top_on_the_structures_mesh": -0.05, "parting_Al1–Cl15_Å": 2.39, "bonded": "Al to 2 Al and 1 Sc; Cl to 1 Sc"}, "top": {"eV_against_the_top_on_the_structures_mesh": 0.0, "parting_Al1–Cl15_Å": 2.89, "bonded": "Al to 2 Al and 1 Sc; Cl to 1 Sc"}, "after": {"eV_against_the_top_on_the_structures_mesh": -0.25, "parting_Al1–Cl15_Å": 4.26, "bonded": "Al to 3 Al; Cl to 1 Al and 1 Sc"}}, "at_the_top": {"bonds_to_the_slab_Å": {"Al1–Al(s)": [2.7, 2.71], "Al1–Sc(s)": [3.25], "Cl15–Sc(s)": [2.42]}, "own_bonds_Å": {"Al1–C6": 2.34, "C2–C6": 1.49, "Al1–C7": 2.21, "C6–C7": 1.43, "Al1–C9": 2.2, "C7–C9": 1.43, "Al1–C11": 2.27, "C9–C11": 1.42, "Al1–C13": 2.35, "C6–C13": 1.42, "C11–C13": 1.43}, "bader_charge_e": -0.58, "bader_charges_e": {"Al1": 0.96, "C2": 0.01, "C6": -0.15, "C7": -0.27, "C9": -0.24, "C11": -0.22, "C13": -0.2, "Cl15": -0.74}, "work_function_eV": {"clean": 4.43, "with_it": 4.05}, "d_band_centre_of_the_bonded_atoms_when_clean_eV": 1.95, "largest_move_of_a_slab_atom_Å": 0.28, "wavenumbers_cm-1": "77i 37 40 44 55 89 96 103 139 178 216 245 309 326 427 586 597 627 774 797 829 847 873 927 963 1002 1022 1037 1062 1218 1224 1331 1345 1368 1384 1435 1441 1474 2884 2947 2973 3120 3131 3142 3164", "structure_Å": "Al1 0.00 0.00 2.14; C2 2.46 -2.12 3.20; H3 2.26 -2.98 2.54; H4 2.97 -2.53 4.09; H5 3.17 -1.44 2.70; C6 1.20 -1.42 3.57; C7 1.08 -0.08 4.07; H8 1.91 0.61 4.24; C9 -0.30 0.19 4.31; H10 -0.71 1.12 4.69; C11 -1.04 -0.96 3.92; H12 -2.12 -1.06 3.94; C13 -0.12 -1.94 3.47; H14 -0.37 -2.92 3.06; Cl15 -0.03 2.87 2.48; Sc(s) -0.03 2.51 0.09; Al(s) -1.56 -0.01 -0.08; Al(s) 1.49 0.00 -0.11"}}, "notes": ["In RPBE the top lies below the reactants or the products, so the barrier is only the rise to the higher of those."], "run_times": ["a search for a fragment's poses with the learned potential PET-MAD (79 atoms): 998 s on 16 vCPUs (AMD EPYC).", "a search for a step's saddles with the learned potential PET-MAD (79 atoms): 663 s on 16 vCPUs (AMD EPYC).", "rev-vdW-DF2 search for a saddle and its ends in our DFT code, with the learned potential PET-MAD choosing the steps, 2 runs (79 atoms): 433 to 837 s each on 16 vCPUs (AMD EPYC).", "rev-vdW-DF2 relaxation of a slab in our DFT code (64 atoms): 17 s on 16 vCPUs (AMD EPYC).", "rev-vdW-DF2 single point on a slab in our DFT code, with a search for lower electronic states, 3 runs (64 to 79 atoms): 14 to 248 s each on 16 vCPUs (AMD EPYC).", "r²SCAN+rVV10 single point on a slab in our DFT code, with a search for lower electronic states, 2 runs (64 to 79 atoms): 59 to 107 s each on 16 vCPUs (AMD EPYC).", "optB88-vdW single point on a slab in our DFT code, with a search for lower electronic states, 2 runs (64 to 79 atoms): 23 to 44 s each on 16 vCPUs (AMD EPYC).", "RPBE single point on a slab in our DFT code, with a search for lower electronic states, 2 runs (64 to 79 atoms): 12 to 37 s each on 16 vCPUs (AMD EPYC).", "searches for saddles and their ends with a learned potential, and not DFT (79 atoms): 12 s on one shared H100.", "rev-vdW-DF2 force constants of an adsorbate by finite differences in our DFT code, 3 runs (79 atoms): 410 to 441 s each on 16 vCPUs (AMD EPYC)."]}